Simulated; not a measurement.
{"material": "amorphous SiO₂/largely crystalline HfO₂ with an oxide layer of 75% Tc and 25% Be", "family": "dipole layers between amorphous silica and largely crystalline hafnia", "design": {"dopant": "Be", "codopant": "Tc", "share": 75}, "added_cations_1e14_per_cm2": {"Be": 1.81, "Tc": 5.44}, "method": "Learned potentials made this structure. NEP89 quenched the two films, and PET-MAD relaxed them, and then, with every mass set to 25 u, melted the middle of the stack at 5000 K, held it at 3200 K for 4.5 ps, cooled it to 1400 K in 9 ps and then to 100 K, and relaxed it. r²SCAN at 500 eV (PAW, Γ point, dipole correction) then relaxed it for up to 12 steps, towards 0.12 eV/Å. Atoms tagged 0 stayed where the potentials put them, and those tagged 2 moved as one body. The undoped stacks' and crystalline oxides' values were calculated beforehand in the DFT code, with the same PAW files. A threshold shift is the vacuum step of a blank, which is the same stack with a layer of HfO₂, less this stack's. In trials with Tc alone, no chain of bonds joined the silica to the hafnia in 8 of 11 cells. The shift of such a cell is that of two separate faces with the oxide between them, and not of a bonded gate stack.", "check_against_measurements": "This method missed its check: for six elements, differences between mean shifts were 0.32 V off, where 0.25 was allowed and predicting no change gives 0.44. That supports a large change's direction, and not its size. The other quantities are unchecked. No measured shift was compared for Be. No measured shift was compared for Tc.", "limits": "There is no silicon channel, gate metal or fixed charge, and the layer was put at the interface by hand. The potentials have no explicit long-range electrostatics. PET-MAD's energies favour large dipoles more than r²SCAN's do, so it probably exaggerates differences between layers. The slab's free faces can set its gap. The melt's height is fixed by an assumed volume for each oxide, which the added thickness mostly repeats.", "note": "This is one small glass. Its step scatters from glass to glass by 0.6 to 1.2 V, depending on the layer, so only the mean of many is a prediction. A state's shares are as the DFT code divides it among the atoms, and another division would give other shares.", "zero_of_the_shifts": "The blank only adds HfO₂ to HfO₂, which should shift nothing, yet its vacuum step lies 0.26 ± 0.05 V from that of the stack with no layer, for an unknown cause. So the zero of these shifts is unsure by about that much, and those from the blank were mostly more negative than the measured ones.", "r2SCAN": {"vacuum_step_hafnia_less_silica_eV": -2.771, "slab_gap_eV": 1.323, "highest_filled_state_shares": {"O": 0.96, "Si": 0.03, "Hf": 0.01, "Tc": 0.0, "Be": 0.0}, "lowest_empty_state_shares": {"O": 0.48, "Si": 0.0, "Hf": 0.02, "Tc": 0.5, "Be": 0.0}, "threshold_shift_V": 0.949, "largest_force_left_eV_per_angstrom": 0.095, "dopants": {"Be": {"effective_coordination_number": 3.95, "oxygen_bond_angstrom": 1.628, "share_of_its_oxygens_on_Si": 0.0, "share_of_its_oxygens_on_Hf": 0.88}, "Tc": {"effective_coordination_number": 3.97, "oxygen_bond_angstrom": 1.727, "share_of_its_oxygens_on_Si": 0.0, "share_of_its_oxygens_on_Hf": 0.58}}, "Si_O_Si_bridges": 47, "oxygens_on_one_Si": 2, "O_O_bonds": 0}, "structure_from_the_learned_potentials": {"cell_angstrom": [10.5, 10.5, 31.0], "elements": "O O Si O O O O O O Si Si Si Si O O Si O Si O O O Si Si O O Si O O Si O O O O Si O Si Si O O Si O O O O O O O O Si O O O Si O O O O Si Si Si Si O Si Si O O O O O Si O O Hf O O Hf O Hf Hf O O O Hf Hf O O Hf O Hf O Hf O O O Hf O Hf O O O O O Hf O O O O O O O O O O O O O O O O Hf O O Hf Hf O O O Hf O O Hf Hf O O O Hf O O Hf Hf O Hf Hf Hf O O Tc O O O Tc Be O O Be O O O O O O O Tc O O O O O O Tc Tc O Tc O O", "tags": "1100100101001000111011101110101010011110011010010110010101100001001110102121212121212111222222121111122122221112111121111112112222112222122121221111111111111111111111111111111", "positions_angstrom": [[8.115, 2.76, 12.237], [4.382, 8.273, 9.836], [0.344, 5.976, 6.132], [9.718, 9.804, 5.321], [4.456, 2.099, 10.023], [4.152, 6.838, 7.819], [7.251, 0.693, 5.205], [1.642, 0.63, 20.175], [0.529, 8.757, 7.44], [6.718, 9.952, 11.326], [0.458, 9.596, 8.812], [3.5, 6.407, 6.392], [5.949, 5.532, 11.792], [6.832, 5.11, 6.682], [0.654, 3.058, 7.864], [5.507, 4.121, 6.551], [6.814, 10.222, 9.717], [9.522, 8.86, 11.13], [7.881, 5.926, 8.912], [6.113, 8.684, 7.825], [1.85, 2.426, 10.189], [5.556, 3.238, 9.613], [8.396, 6.115, 10.436], [4.323, 5.068, 5.935], [0.419, 9.268, 11.91], [1.887, 9.241, 11.161], [6.823, 4.956, 13.06], [5.189, 3.599, 8.059], [0.588, 2.109, 9.195], [5.562, 2.706, 5.679], [10.024, 9.852, 17.674], [8.28, 10.356, 7.408], [6.123, 0.788, 11.979], [6.818, 10.139, 8.092], [4.544, 0.043, 5.289], [3.133, 1.628, 10.85], [5.054, 1.416, 13.047], [5.675, 8.854, 11.897], [9.576, 9.496, 9.643], [5.759, 1.071, 5.842], [3.595, 9.379, 7.439], [4.652, 6.47, 12.035], [7.143, 2.821, 9.755], [9.48, 6.137, 7.062], [3.547, 1.621, 12.432], [8.721, 3.647, 7.412], [3.735, 7.748, 5.43], [1.526, 8.72, 9.669], [0.486, 8.895, 5.805], [9.715, 2.258, 10.064], [9.461, 7.246, 10.88], [1.92, 6.02, 6.61], [4.563, 8.34, 8.243], [8.974, 4.645, 10.767], [1.916, 9.595, 5.361], [7.029, 6.552, 11.153], [0.292, 7.362, 5.236], [4.43, 7.958, 11.431], [8.47, 3.094, 10.693], [8.717, 0.44, 5.937], [3.476, 9.358, 5.811], [0.119, 4.393, 5.654], [10.071, 3.192, 6.648], [7.086, 3.36, 13.372], [9.642, 1.796, 5.935], [0.574, 0.648, 8.436], [2.951, 8.362, 11.986], [2.618, 0.112, 10.725], [5.435, 4.461, 10.676], [8.234, 5.179, 7.549], [8.204, 9.49, 11.828], [5.866, 0.78, 7.438], [6.528, 5.948, 24.268], [3.209, 2.882, 18.191], [4.779, 7.061, 23.977], [6.532, 1.019, 19.613], [6.526, 4.574, 25.74], [4.785, 9.673, 21.672], [1.28, 3.284, 25.368], [4.046, 9.107, 17.129], [3.029, 4.575, 25.739], [9.828, 5.731, 22.17], [8.279, 8.534, 25.364], [7.95, 9.536, 17.632], [1.281, 9.789, 23.782], [0.382, 6.545, 20.097], [8.462, 3.797, 21.746], [9.996, 8.422, 21.948], [3.027, 5.948, 24.266], [3.028, 9.824, 25.74], [10.029, 0.701, 24.264], [10.028, 4.577, 25.741], [3.029, 2.134, 25.795], [6.529, 7.384, 25.793], [1.161, 9.499, 21.64], [1.28, 4.538, 23.784], [0.341, 7.636, 18.344], [6.412, 8.227, 18.094], [2.778, 5.382, 19.721], [1.04, 5.805, 17.501], [1.355, 8.244, 16.633], [8.277, 4.539, 23.785], [8.279, 3.284, 25.368], [10.285, 3.229, 22.046], [10.029, 2.136, 25.792], [3.028, 7.383, 25.791], [4.779, 1.812, 23.978], [10.029, 7.387, 25.792], [5.117, 6.857, 19.958], [8.306, 4.868, 20.071], [6.52, 3.176, 22.543], [8.277, 9.788, 23.78], [10.423, 0.574, 22.119], [7.936, 10.05, 19.747], [10.312, 5.494, 14.993], [2.783, 6.012, 22.023], [8.278, 7.063, 23.977], [3.134, 3.093, 22.443], [4.971, 4.583, 20.941], [7.302, 6.642, 18.966], [2.913, 0.412, 22.219], [7.925, 2.385, 20.357], [1.111, 5.025, 21.345], [6.528, 0.698, 24.268], [7.824, 10.114, 15.786], [8.882, 7.536, 17.955], [10.028, 9.827, 25.734], [1.28, 8.534, 25.364], [4.778, 9.786, 23.783], [1.28, 1.815, 23.977], [7.972, 9.16, 21.638], [1.411, 2.006, 21.687], [4.78, 4.536, 23.782], [6.529, 2.134, 25.794], [6.529, 9.825, 25.739], [4.779, 8.532, 25.367], [3.057, 8.393, 21.413], [8.278, 1.815, 23.977], [3.028, 0.698, 24.268], [8.111, 3.493, 18.506], [1.278, 7.064, 23.976], [6.694, 1.218, 15.825], [10.028, 5.949, 24.268], [4.78, 3.283, 25.366], [5.026, 9.964, 19.736], [5.134, 2.809, 16.216], [0.687, 0.42, 18.579], [2.66, 9.942, 14.812], [5.297, 0.694, 14.472], [1.887, 0.628, 17.439], [4.638, 3.582, 17.67], [9.677, 7.011, 21.19], [6.551, 0.334, 21.954], [1.513, 3.404, 20.336], [5.241, 9.392, 18.206], [3.48, 7.371, 15.019], [2.72, 7.769, 18.972], [7.813, 1.651, 17.749], [7.557, 2.74, 14.793], [5.925, 3.052, 18.829], [0.634, 9.169, 19.622], [10.275, 1.83, 18.744], [4.841, 3.262, 21.95], [6.044, 0.168, 17.677], [4.367, 5.229, 17.438], [6.201, 8.311, 21.958], [5.541, 2.938, 13.154], [9.645, 3.797, 17.134], [4.894, 1.906, 20.861], [3.426, 6.868, 20.251], [2.904, 8.682, 15.883], [1.632, 3.624, 15.805], [0.424, 4.669, 16.315], [8.224, 7.384, 20.616], [7.195, 5.088, 17.766]]}, "structure_after_r2SCAN": {"cell_angstrom": [10.5, 10.5, 31.0], "elements": "O O Si O O O O O O Si Si Si Si O O Si O Si O O O Si Si O O Si O O Si O O O O Si O Si Si O O Si O O O O O O O O Si O O O Si O O O O Si Si Si Si O Si Si O O O O O Si O O Hf O O Hf O Hf Hf O O O Hf Hf O O Hf O Hf O Hf O O O Hf O Hf O O O O O Hf O O O O O O O O O O O O O O O O Hf O O Hf Hf O O O Hf O O Hf Hf O O O Hf O O Hf Hf O Hf Hf Hf O O Tc O O O Tc Be O O Be O O O O O O O Tc O O O O O O Tc Tc O Tc O O", "tags": "1100100101001000111011101110101010011110011010010110010101100001001110102121212121212111222222121111122122221112111121111112112222112222122121221111111111111111111111111111111", "positions_angstrom": [[8.106, 2.83, 12.256], [4.358, 8.318, 9.836], [0.344, 5.976, 6.132], [9.718, 9.804, 5.321], [4.443, 2.128, 10.013], [4.152, 6.838, 7.819], [7.251, 0.693, 5.205], [1.238, 1.293, 20.073], [0.529, 8.757, 7.44], [6.678, 10.008, 11.329], [0.458, 9.596, 8.812], [3.5, 6.407, 6.392], [5.902, 5.634, 11.698], [6.832, 5.11, 6.682], [0.654, 3.058, 7.864], [5.507, 4.121, 6.551], [6.784, 10.258, 9.722], [9.488, 8.914, 11.136], [7.894, 5.946, 8.9], [6.113, 8.684, 7.825], [1.814, 2.461, 10.167], [5.541, 3.268, 9.605], [8.369, 6.176, 10.422], [4.323, 5.068, 5.935], [0.386, 9.339, 11.911], [1.86, 9.304, 11.177], [6.8, 5.1, 12.963], [5.189, 3.599, 8.059], [0.559, 2.115, 9.182], [5.562, 2.706, 5.679], [9.688, 10.437, 17.542], [8.28, 10.356, 7.408], [6.067, 0.84, 12.001], [6.818, 10.139, 8.092], [4.544, 0.043, 5.289], [3.098, 1.691, 10.815], [4.981, 1.557, 12.983], [5.632, 8.918, 11.919], [9.566, 9.501, 9.634], [5.759, 1.071, 5.842], [3.595, 9.379, 7.439], [4.599, 6.532, 12.002], [7.124, 2.858, 9.782], [9.48, 6.137, 7.062], [3.48, 1.784, 12.395], [8.721, 3.647, 7.412], [3.735, 7.748, 5.43], [1.525, 8.752, 9.694], [0.486, 8.895, 5.805], [9.695, 2.299, 10.065], [9.424, 7.293, 10.927], [1.92, 6.02, 6.61], [4.563, 8.34, 8.243], [8.927, 4.704, 10.791], [1.916, 9.595, 5.361], [6.965, 6.655, 11.044], [0.292, 7.362, 5.236], [4.389, 8.032, 11.427], [8.458, 3.144, 10.696], [8.717, 0.44, 5.937], [3.476, 9.358, 5.811], [0.119, 4.393, 5.654], [10.071, 3.192, 6.648], [7.056, 3.527, 13.302], [9.642, 1.796, 5.935], [0.574, 0.648, 8.436], [2.921, 8.431, 12.011], [2.618, 0.16, 10.752], [5.399, 4.529, 10.622], [8.234, 5.179, 7.549], [8.173, 9.562, 11.83], [5.866, 0.78, 7.438], [6.071, 6.668, 24.177], [2.813, 3.388, 18.074], [4.322, 7.781, 23.886], [6.163, 1.65, 19.547], [6.069, 5.294, 25.649], [4.336, 10.35, 21.583], [0.823, 4.004, 25.277], [3.692, 9.706, 17.065], [2.573, 5.295, 25.648], [9.391, 6.426, 22.092], [7.822, 9.254, 25.273], [7.605, 10.081, 17.635], [0.824, 10.509, 23.69], [0.006, 7.259, 20.064], [8.046, 4.476, 21.664], [9.557, 9.106, 21.895], [2.57, 6.668, 24.174], [2.571, 10.544, 25.649], [9.572, 1.421, 24.173], [9.572, 5.297, 25.65], [2.572, 2.854, 25.704], [6.072, 8.104, 25.702], [0.713, 10.18, 21.557], [0.823, 5.258, 23.693], [0.026, 8.286, 18.251], [6.031, 8.807, 18.106], [2.366, 6.01, 19.672], [0.654, 6.407, 17.473], [1.025, 8.829, 16.507], [7.82, 5.259, 23.694], [7.822, 4.004, 25.277], [9.852, 3.92, 22.037], [9.572, 2.856, 25.701], [2.571, 8.103, 25.7], [4.322, 2.532, 23.886], [9.572, 8.107, 25.701], [4.605, 7.549, 19.954], [8.004, 5.511, 19.955], [6.08, 3.892, 22.466], [7.82, 10.508, 23.689], [9.983, 1.271, 22.019], [7.572, 10.694, 19.722], [10.013, 6.15, 14.922], [2.341, 6.703, 21.961], [7.821, 7.783, 23.885], [2.66, 3.846, 22.292], [4.572, 5.208, 20.775], [6.971, 7.228, 18.893], [2.472, 1.128, 22.133], [7.506, 3.06, 20.304], [0.668, 5.694, 21.287], [6.071, 1.418, 24.176], [7.531, 10.612, 15.803], [8.545, 8.109, 17.929], [9.571, 10.547, 25.643], [0.823, 9.254, 25.273], [4.321, 10.506, 23.692], [0.823, 2.535, 23.886], [7.526, 9.799, 21.59], [0.956, 2.686, 21.56], [4.323, 5.256, 23.691], [6.072, 2.854, 25.702], [6.072, 10.545, 25.648], [4.322, 9.252, 25.275], [2.597, 9.101, 21.322], [7.821, 2.535, 23.885], [2.571, 1.418, 24.177], [7.742, 4.117, 18.415], [0.821, 7.784, 23.884], [6.376, 1.691, 15.788], [9.571, 6.669, 24.177], [4.323, 4.003, 25.275], [4.618, 10.61, 19.658], [4.795, 3.296, 16.109], [0.309, 1.031, 18.47], [2.433, 10.324, 14.605], [5.091, 0.952, 14.476], [1.544, 1.178, 17.362], [4.233, 4.087, 17.539], [9.262, 7.703, 21.119], [6.111, 1.009, 21.863], [0.949, 4.079, 20.208], [4.881, 9.992, 18.154], [3.214, 7.775, 15.095], [2.254, 8.417, 18.848], [7.439, 2.257, 17.747], [7.438, 3.082, 14.805], [5.497, 3.635, 18.74], [0.177, 9.831, 19.562], [9.902, 2.447, 18.574], [4.401, 3.952, 21.853], [5.718, 0.735, 17.638], [3.968, 5.727, 17.315], [5.742, 8.987, 21.916], [5.53, 3.062, 13.054], [9.24, 4.44, 17.008], [4.456, 2.568, 20.819], [2.919, 7.54, 20.176], [2.623, 9.171, 15.796], [1.274, 4.246, 15.759], [0.066, 5.295, 16.246], [7.784, 8.019, 20.589], [6.776, 5.675, 17.704]]}, "run_times": ["melt and quench of 2 cells with the learned potential PET-MAD, 64 runs (175 atoms): 2,237 to 7,540 s each on 4 vCPUs (AMD EPYC, Intel Xeon).", "r²SCAN relaxation, 126 runs (175 atoms): 213 to 1,659 s each on 16 vCPUs (AMD EPYC, Intel Xeon).", "HSE06 single point, 3 runs (175 atoms): 982 to 1,616 s each on 16 vCPUs (AMD EPYC, Intel Xeon)."]}